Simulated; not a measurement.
{"formula": "Hf3V2Ga6", "space_group": "Pmmn", "property": "magnetic moments under pressure", "method": {"name": "r²SCAN, from cells of slightly less and more volume with the shape and atoms relaxed, at 0 K", "program": "dft", "known_error": "In our tests of r²SCAN on three strongly magnetic metals, the net moment's fall with pressure was within 12% of the measured one in two of them, but three times too small in YFe₂, and in 29 crystals whose d ln m/d ln V was 1 or more, another meta-GGA found no magnetic order in half, and typically differed by a factor of two in the rest."}, "notes": ["The values leave out spin–orbit coupling."], "caution": "The crystal's structure or ground state is in some doubt; see the notes after the results.", "structure": {"origin_choice": 2, "cell": {"a": 5.391, "b": 8.807, "c": 7.739}, "sites": [["Hf", "2a", 0.25, 0.25, 0.224], ["Hf", "4e", 0.25, 0.5295, 0.6492], ["V", "4c", 0, 0, 0], ["Ga", "2a", 0.25, 0.25, 0.8675], ["Ga", "2b", 0.25, 0.75, 0.9286], ["Ga", "4e", 0.25, 0.559, 0.275], ["Ga", "4f", 0.0098, 0.25, 0.544]], "relaxed_in": "r²SCAN", "starting_structure": "a calculated one from the Materials Project"}, "values": {"log_moment_slope_with_log_volume": 2.66, "hydrostatic_bulk_modulus_GPa": 123}, "ground_state": {"method": "r²SCAN", "program": "dft", "energy_above_hull_meV_per_atom": 6, "magnetic_order": "antiferromagnetic"}, "notes_on_the_results": {"notes": ["With 2% less and more volume (steps of 0.02 in ln V), and the shape and atoms relaxed, in the same magnetic order, the pressure changes by +2.56 and −2.35 GPa, which is a bulk modulus of 123 GPa. Each 1% of volume changes a by 0.35%, b by 0.31% and c by 0.34%.", "The integral of the spin density's size, which is 0.40 μB per atom, changes by −5.61% when squeezed and by +5.05% when stretched, so d ln m/d ln V is 2.66.", "The remaining notes are on the crystal's structure and ground state.", "Only some starts reach its moments, and DFT often gives such a metal moments that the real one lacks, so this one's may not be real."]}, "run_times": {"this_property": ["r²SCAN relaxation in a fixed cell, 6 runs (22 atoms, 240 k-points, spin-polarised): from 2.0 min (2 steps) to 3.4 min (4 steps) on 16 vCPUs (AMD EPYC), summing to 16 min."]}}